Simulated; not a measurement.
{"formula": "ZnAl2", "space_group": "Pnma", "property": "orbital make-up of the electronic states", "method": {"name": "r²SCAN, with Löwdin's projections of the states", "program": "our DFT code", "known_error": "In our tests on 61 crystals, our DFT code and VASP agreed within 0.05 eV on a centre and 1 point on a share nine times in ten, but another choice of orbitals often changes a share by 10 to 60% of itself, and typically moves a centre by 0.1 eV, or by 0.3 for an early metal's d and 0.7 for a metal's p."}, "notes": ["Our DFT code projects the states on free atoms' orbitals, made orthogonal by Löwdin's method, and our own script averages over energy, so counts and shares are approximate.", "A shell's centre is the mean energy of the middle 80% of its filled states, over all its element's atoms, and its marks are the means around their 10% and 90% points. Its count includes its share of the bonds, so a formally empty shell has one too.", "In our tests against measurement (in arXiv:1505.05245 and arXiv:2007.11150), r²SCAN put the d states of Zn and Cd 1.6 to 3.2 eV too high.", "Energies are from the Fermi level, and states are counted down to −17 eV. A shell may have gaps between its marks, so its centre is a mean and needn't be a level. Weight in a distant band can pull a mark far out, and the centre too.", "Densities of states are of both spins, and are converged to about 5%, except beside narrow peaks and in dips. Those at the Fermi level are averaged over about 0.1 eV, so beside a steep edge they take in its tail."], "caution": "Some of these results are doubtful; see the notes after them.", "values": {"filled_shells": {"Zn 3d": {"electrons_per_atom": 9.9, "centre_eV": -7.96, "lower_mark_eV": -8.3, "upper_mark_eV": -7.5}, "Al 3p": {"electrons_per_atom": 2.4, "centre_eV": -4.53, "lower_mark_eV": -9.0, "upper_mark_eV": -0.9}}, "states_at_the_fermi_level_per_eV_per_atom": 0.34, "mean_states_per_eV_per_atom_in_ranges_from_the_fermi_level": {"−1.5 to 0 eV": 0.32, "−0.3 to 0 eV": 0.33, "0 to 0.3 eV": 0.35, "0 to 1.5 eV": 0.35}, "shares_at_the_fermi_level_percent": {"Al 3p": 53, "Zn 3d": 2, "the rest": 45}, "states_at_the_fermi_level_per_eV_per_atom_of_its_element": {"Zn 3d": 0.016, "Al 3p": 0.27}}, "structure": {"cell": {"a": 5.606, "b": 3.972, "c": 8.395}, "sites": [["Zn", "4c", 0.1273, 0.25, 0.0839], ["Al", "4c", 0.121, 0.25, 0.7533], ["Al", "4c", 0.1267, 0.25, 0.4178]], "relaxed_in": "r²SCAN", "starting_structure": "a calculated one from the Alexandria database"}, "ground_state": {"method": "r²SCAN", "program": "our DFT code", "energy_above_hull_meV_per_atom": 43, "magnetic_order": "none"}, "notes_on_the_results": {"notes": ["Within 1.5 eV of the Fermi level the density of states, per eV and atom and averaged over about 0.1 eV, is highest (0.39) at +1.15 eV. Within 1.5 eV of the Fermi level it is lowest (0.30) at −1.10 eV.", "The rest of the states lies in shells that aren't named, such as most elements' outer s, or in no orbital, as between the atoms. At the Fermi level it is so large that the named shells are a poor description. Most metals' empty p shells aren't projected on, so their neighbours' counts and shares take in part of that weight.", "The remaining notes are on the crystal's structure and ground state.", "Another structure of this formula, one from the Materials Project in space group P-3m1, lies 17 meV per atom below the crystal."]}, "run_times": {"this_property": ["Our DFT code, r²SCAN single point with density of states (12 atoms, 315 k-points, 1,632-point k-mesh for the density of states): 30 s on 16 vCPUs (Intel Xeon)."]}}